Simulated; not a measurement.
{"property": "adsorption energy", "adsorbate": "HNMe2", "adsorbate_name": "dimethylamine", "adsorbate_formula": "C2H7N", "surface": "a free sheet of graphene", "series": ["Adsorption of HNMe2 on layered materials, changing the material"], "definition": "The energy of the slab with one adsorbate, less those of the relaxed clean slab and the free adsorbate, so that a negative one means binding. It has no zero-point, thermal or spin–orbit term.", "method": "Plane-wave PAW DFT, with a dipole correction and Gaussian smearing of 0.2 eV, extrapolated to none. r²SCAN+rVV10 relaxed the slabs at a cutoff of 570 eV with a shifted 3×3 mesh. rev-vdW-DF2 and RPBE-D3 are self-consistent single points on those structures, at 510 eV. D3 is the dftd3 library's, with zero damping for RPBE. The free adsorbate is in a box, at Γ with 0.01 eV of smearing, relaxed from a conformer that the learned potential OrbMol chose. The DFT code's cutoffs are the middle of a smooth edge, and its single points have its search for lower electronic states. The slab's runs have no spin.", "slab": "The sheet has the bulk crystal's lattice, and one atom is held so that it can't drift. Its cell has 50 C, and one adsorbate on one side, which is 0.77 per nm².", "search": "The learned potential PET-MAD with D3 and another learned potential proposed poses from 240 starts and 48 further moves. DFT took a few steps in 10 trials, and went on to relax 4. The search was for the whole molecule, and didn't look for its reactions, whose products may lie much lower. Starts were put in contact, so a barrier may lie between the gas and a structure here.", "known_errors": "Against 9 measured energies of hydrocarbons, N₂ and CO on graphite or graphene, r²SCAN+rVV10 passed our check. It missed them by 0.01 eV on average (3% of their mean), and changes between like cases by 0.02 eV (7%). The other methods' errors in the energies were 6% in rev-vdW-DF2 and 6% in RPBE-D3. In 76 adsorptions of molecules on silicon and, less often, its oxide and nitride, mostly weak ones, the mean differences from our values corrected to CCSD(T) were 8% (0.05 eV) for r²SCAN+rVV10, 10% for rev-vdW-DF2, 12% for ωB97M-V, 15% for RPBE-D3 and 17% for HSE06-D3. In 70 random cases, two searches that were at least as thorough as this one differed by over 0.05 eV in five (by up to 1.2 eV, or about 50%), and in a sixth only one of them found a minimum with the molecule whole. So a lower structure is missed in a few per cent or more. In 25 cases, 1.3 to 2 times the area moved the energy by 0.02 eV on average (1%), and 0.19 at most. In 27 cases on nine crystalline faces, a slab half as thick again moved it by 0.01 eV on average (1%) and 0.08 at most, but on rutile TiO₂(110) the thickness moved it by up to 0.3 eV (12%).", "adsorption_energy_eV": {"r²SCAN+rVV10": -0.31, "rev-vdW-DF2": -0.3, "RPBE-D3": -0.28}, "agreement": "The 3 functionals agree on the sign. They span 0.03 eV, or 10% of r²SCAN+rVV10's value.", "in_r²SCAN+rVV10": {"geometry": {"about": "A bond here is a distance within 0.4 Å of the sum of two covalent radii, or 0.3 Å with H.", "binding": "No atom of it is within bonding distance of the surface, and it has no ordinary hydrogen bond.", "pair_that_comes_nearest_to_a_bond_ang": {"adsorbate N to surface C": 3.27}, "height_of_its_lowest_N_over_the_outermost_C_ang": 3.04, "its_most_changed_bonds_free_and_adsorbed_ang": {"C–H": [[1.103, 1.092], [1.092, 1.103], [1.09, 1.094], [1.09, 1.092]]}, "largest_move_in_the_slab_but_for_H_ang": {"C": 0.03}, "shortest_distance_to_its_periodic_images_ang": 8.1}, "parts_of_the_energy_eV": {"straining_the_slab": 0.0, "straining_the_adsorbate": 0.0, "joining_the_two_in_those_shapes": -0.31}, "rVV10's_term_within_the_whole_eV": -0.19, "bader_charges_e": {"net_on_the_adsorbate's_atoms": 0.01}, "dipole_of_the_free_adsorbate_debye": 0.97, "work_function_clean_and_covered_eV": [4.27, 3.98], "other_relaxed_structures": [{"binding": "No atom of it is within bonding distance of the surface, and it has no ordinary hydrogen bond.", "energy_from_the_same_zero_eV": -0.25}], "structure": {"about": "In Å, from the slab's nearest atom, with z along the outward normal.", "cell_ang": [[12.274, 0.0, 0.0], [-6.137, 10.629, 0.0], [0.0, 0.0, 21.0]], "adsorbate": ["C -0.91 2.27 3.37", "N -0.99 0.85 3.06", "C 0.25 0.16 3.37", "H -1.87 2.75 3.13", "H -0.66 2.49 4.42", "H -0.14 2.73 2.74", "H -1.76 0.43 3.57", "H 1.05 0.56 2.75", "H 0.14 -0.91 3.14", "H 0.56 0.26 4.42"], "nearest_atoms_of_the_slab": ["C 0.00 0.00 0.00", "C -1.23 2.12 0.00", "C 1.23 -0.71 0.01", "C 0.00 1.42 0.00", "C -1.23 3.54 0.01", "C 1.23 2.12 0.01", "C 2.46 0.00 0.02", "C 0.00 4.25 0.02", "C 1.23 3.54 0.02", "C 2.46 1.42 0.02", "C -1.23 -0.71 0.01", "C -2.45 1.42 0.01", "C -2.45 0.00 0.01", "C -2.45 4.25 0.02", "C 1.23 -2.13 0.02", "C -1.23 -2.12 0.02", "C -3.68 2.13 0.02", "C 0.00 -2.83 0.02", "C -3.68 3.54 0.02"]}}, "orbital_levels_from_the_vacuum_eV": {"about": "An empty level within 1.2 eV of the vacuum is left out.", "r²SCAN+rVV10": {"free_adsorbate": {"highest_filled": -5.28}}}, "runs_below": "They are those on the slab with its adsorbate, and any that ran out of memory. The references' had like inputs, and are left out with their warnings. The first steps were stopped after six on purpose, which the DFT code can call a failure.", "run_times": ["relaxations with a learned potential, and not DFT (60 atoms): 25 s on one shared H100.", "search for poses with the learned potential PET-MAD-S 1.6.0 and D3 (60 atoms): 710 s on 16 vCPUs (Intel Xeon).", "r²SCAN+rVV10 first steps from several poses in the DFT code, 3 runs (60 atoms): 263 to 892 s each on 8 vCPUs (AMD EPYC, Intel Xeon).", "r²SCAN+rVV10 relaxation, 3 runs (60 atoms): 50 to 254 s each on 8 vCPUs (AMD EPYC).", "r²SCAN+rVV10 single point, 3 runs (60 atoms): 33 to 115 s each on 8 vCPUs (AMD EPYC).", "rev-vdW-DF2 and RPBE single points (60 atoms): 51 s on 8 vCPUs (AMD EPYC)."]}